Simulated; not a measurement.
{"formula": "NiPd4Ag", "space_group": "P4/mmm", "property": "optical response and colour of a metal", "method": {"name": "r²SCAN", "program": "dft", "known_error": "In our tests on 21 metals, its reflectance near 633 nm missed the measured one by 4 percentage points in the median, but by 19 to 28 in copper, TiN and AuAl₂, and in an earlier test by 38 in VN."}, "notes": ["The spectrum is that of independent particles, without local fields or spin–orbit coupling. The free electrons' damping isn't calculated, but taken as 0.1 eV. The transitions between bands are smeared by 0.1 eV, and their lifetimes, which would smooth peaks and dips, are left out.", "A reflectance is a flat surface's at normal incidence, and the colour is that of its mirror reflection in daylight. They and ε are means over polarisations. The film is free-standing and has that mean ε, and the sunlight is AM1.5G. The sphere is far smaller than the wavelength, and a value for a range is a mean over photon energy.", "These are the figures of the magnetic order that is given, and can change much with that order. The plasma energy and colour can be far off if the moments are false.", "The lowest plasmon is taken as the first energy at which ε₁ rises through zero with an ε₂ under 2, or under 5 if that zero is sharp.", "The remaining notes are on the crystal's structure and ground state.", "r²SCAN can give a metal moments that are too large, or that the real one lacks, and can choose the wrong order."], "caution": "The crystal's structure or ground state is in some doubt; see the notes after the results.", "values": {"unscreened_plasma_energy_of_free_electrons_eV": 6.03, "least_unscreened_plasma_energy_over_polarisations_eV": 5.24, "polarisation_of_plasmon_and_onset": "across c", "lowest_plasmon_eV": null, "interband_onset_eV": null, "reflectance_percent": {"450 nm": 60, "550 nm": 65, "633 nm": 68, "650 nm": 69}, "permittivity_at_633_nm": {"ε1": -12, "ε2": 17}, "interband_ε2": {"0.5 eV": 88, "0.75 eV": 57, "1 eV": 43, "1.25 eV": 30, "1.5 eV": 25, "2 eV": 16, "3 eV": 9.9, "5 eV": 5.0}, "plasmonic_quality_−ε1/ε2_at_633_nm": 0.71, "colour_CIELAB": {"L*": 85, "a*": 0, "b*": 4, "C*": 4}, "sunlight_absorbed_by_an_opaque_piece_percent": 29, "daylight_through_a_10_nm_film_percent": 25, "width_of_hyperbolic_range_eV": 0.0, "absorption_of_a_small_sphere_in_water_um2_per_um3": {"400 to 700 nm": 18, "700 to 1350 nm": 3.5}, "mean_interband_ε2_from_800_to_2500_nm": 45}, "structure": {"cell": {"a": 2.775, "c": 11.398}, "sites": [["Ni", "1a", 0, 0, 0], ["Pd", "2g", 0, 0, 0.3192], ["Pd", "2h", 0.5, 0.5, 0.1454], ["Ag", "1d", 0.5, 0.5, 0.5]], "relaxed_in": "r²SCAN", "starting_structure": "a calculated one from the Alexandria database"}, "ground_state": {"method": "r²SCAN", "program": "dft", "energy_above_hull_meV_per_atom": 6, "magnetic_order": "ferromagnetic", "kind_of_order_is_decided_in_this_method": false}, "notes_on_the_results": {"notes": ["The free electrons' plasma energy is 6.03 eV (6.4 across c and 5.2 along c). The plasmon is given for light polarised across c, where the crystal conducts best. That polarisation's ε₁ first rises through zero at 7.51 eV, but with an ε₂ of 2.0 that is too damped to count as a plasmon. With such a loss a zero counts only if its width is under a fifth of its energy, and this one's width is 3.48 eV. That polarisation has no plasmon up to 24 eV. By axis, the lowest plasmons are: none under 8 eV (a zero at 7.51 eV is too damped) across c and 7.57 eV along c.", "For light polarised across c, the ε₂ of the transitions between bands is already over 1 at 0.3 eV, the lowest energy that is looked at, so no onset is given.", "At 633 nm, depending on the polarisation, it reflects 70% across c and 64% along c, a contrast of 6 points.", "The absorption of a small sphere of it in water has no strong, clear peak between 0.5 and 5 eV, but rises to 99 μm² per μm³ by 5 eV. The sphere's plasmon needs ε₁ near −3.5 and a small ε₂.", "From 7.51 eV to 7.56 eV, ε₁ is negative for one polarisation and positive for another. But to count as hyperbolic it has to be larger in size than ε₂ in both, and no such range is 0.05 eV wide. Within that stretch it comes nearest at 7.54 eV, where ε is 0.04 + 2.0i across c and −0.03 + 1.9i along c.", "The remaining notes are on the crystal's structure and ground state.", "The magnetic order is undecided, since the lowest states are too close to rank with confidence."]}, "run_times": {"this_property": ["r²SCAN single point with independent-particle optics (6 atoms, 1,296 k-points, 324-point k-mesh for the optics, 112 bands, k·p interpolation between the k-points, spin-polarised): 1.7 min on 4 vCPUs (AMD EPYC)."]}}